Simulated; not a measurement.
{"formula": "Mg2Pt", "space_group": "Pnma", "property": "relaxed structure and formation energy", "method": {"name": "r²SCAN", "program": "our DFT code", "known_error": "On alloys and other crystals with few anions or none in our tests, it missed measured formation enthalpies by 0.05 eV per atom and volumes by 1.5% on average. Its competing phases and elements may have used any of our builds. Put on one zero, their energies agreed within 0.13 meV per atom in nine of ten, but about one magnetic run in fifty ended in another state."}, "notes": ["A learned potential took the relaxation's first steps, and DFT finished it. No distortion of lower symmetry was looked for, except any that an order of spins or orbitals brings, so the crystal may be unstable against one.", "The values with spin–orbit coupling rest on a further run, with no atom moved. All the others leave it out. In our tests on six compounds, our DFT code and VASP differed by 0.01 eV per atom on average in the coupling's effect on the formation energy.", "The hull is built from a list of measured and predicted phases of these elements, in the same method. Most of those were relaxed by a learned potential and then loosely by DFT, which in a few left the potential's cell as it was.", "In our tests the cohesive energies of 22 transition metals missed by 0.4 eV per atom on average, and a compound carries its elements' errors in proportion.", "The states at the Fermi level are averaged over about 0.1 eV.", "A label such as Mg1 counts that element's sites, in the structure's order.", "The formation energy is relative to hcp Mg and fcc Pt."], "structure": {"cell": {"a": 6.546, "b": 4.072, "c": 8.134}, "sites": [["Mg", "4c", 0.0357, 0.25, 0.1712], ["Mg", "4c", 0.1487, 0.25, 0.5569], ["Pt", "4c", 0.2504, 0.25, 0.8674]], "relaxed_in": "r²SCAN", "before_relaxation": {"source": "a calculated one from the Open Quantum Materials Database", "space_group": "Pnma", "cell": {"a": 6.565, "b": 4.103, "c": 8.166}, "sites": [["Mg", "4c", 0.0368, 0.25, 0.1717], ["Mg", "4c", 0.1485, 0.25, 0.5564], ["Pt", "4c", 0.2494, 0.25, 0.8676]]}}, "values": {"formation_energy_eV_per_atom": -0.713, "energy_above_hull_meV_per_atom": 26, "cohesive_energy_eV_per_atom": 3.75, "band_gap_eV": 0.0, "states_at_fermi_level_per_eV_per_atom": 0.3, "unenhanced_sommerfeld_coefficient_mJ_per_K2_per_mol_of_atoms": 0.7, "density_g_per_cm3": 7.47, "volume_Å3_per_atom": 18.07, "magnetic_order": "none", "formation_energy_with_spin_orbit_eV_per_atom": -0.68, "band_gap_with_spin_orbit_eV": 0.0, "states_at_fermi_level_with_spin_orbit_per_eV_per_atom": 0.31, "dimensions_of_bonding": 3, "is_polar": false, "nearest_neighbours_Å": {"Mg–Pt": 2.61}, "neighbours": {"Mg1": "5 Pt (2 at 2.78, 1 at 2.84 and 2 at 2.94 Å) and 6 Mg at 3.05 to 3.24 Å", "Mg2": "4 Pt (1 at 2.61, 2 at 2.64 and 1 at 2.68 Å) and 8 Mg at 2.96 to 3.24 Å [distorted cuboctahedron]", "Pt": "9 Mg at 2.61 to 2.94 Å"}, "shortest_distances_of_other_pairs_Å": {"Pt–Pt": 3.79}, "lowest_mixture_of_other_formulas": [{"formula": "Mg3Pt2", "space_group": "C2/c", "share_of_atoms": 0.556, "formation_energy_eV_per_atom": -0.82, "structure_is_from": "our own calculations"}, {"formula": "Mg3Pt", "space_group": "P6_3cm", "share_of_atoms": 0.444, "formation_energy_eV_per_atom": -0.62, "structure_is_from": "the Materials Project"}], "energy_above_that_mixture_meV_per_atom": 18}, "measured": ["Measured on Mg2Pt (I4/mcm): formation enthalpy -195.6 kJ/mol, or -0.6758 eV/atom (powder, 298 K, solution calorimetry in tin).", "Measured on Mg2Pt (I4/mcm): formation enthalpy -195.6 kJ/mol (powder, 298 K, solution calorimetry in tin)."], "notes_on_the_results": {"notes": ["The crystal lies 26 meV per atom above another structure of this formula, one from the Materials Project in space group I4/mcm. That structure has a formation energy of −0.739 eV per atom and 18.8 Å³ per atom, and is listed with 6 atoms in its primitive cell. On its own mesh of k-points, that structure's gap is zero in r²SCAN. The Materials Project or the COD lists a sample in that space group.", "No lower state came from starting with parallel spins."]}, "run_times": {"relaxation_and_ground_state": ["The learned potential PET-MAD, first guess at the structure, which DFT may not use (12 atoms): 11 s on 4 vCPUs (AMD EPYC).", "Our DFT code, r²SCAN single point, 5 runs (12 atoms): from 10 s (54 k-points, spin-polarised) to 26 s (400 k-points) on 4 vCPUs, summing to 89 s.", "Our DFT code, r²SCAN relaxation, 2 runs (12 atoms): 5 s (200 k-points, 4 steps) and 8 s (400 k-points, 5 steps) on 16 vCPUs (AMD EPYC).", "Our DFT code, r²SCAN single point with band energies (12 atoms, 200 k-points, bands at 198 k-points): 14 s on 16 vCPUs (Intel Xeon).", "Our DFT code, r²SCAN single point with density of states (12 atoms, 108 k-points, 864-point k-mesh for the density of states): 11 s on 16 vCPUs (Intel Xeon).", "Our DFT code, r²SCAN+SOC single point with density of states (12 atoms, 108 k-points, 864-point k-mesh for the density of states): 36 s on 16 vCPUs (Intel Xeon).", "Together these used 26 vCPU-minutes."]}}